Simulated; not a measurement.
{"formula": "Ti4NiRu", "space_group": "P4/mmm", "property": "Mössbauer parameters", "of": {"nucleus": "99Ru"}, "method": {"name": "r²SCAN", "program": "dft", "known_error": "In our tests its isomer shifts missed 11 measured ones by 0.06 mm/s on average, of a range of 1.9."}, "notes": ["The parameters are for atoms at rest. Velocities are for the γ ray of 89.4 keV. The coupling is eQVzz, for the excited level's tabulated quadrupole moment Q of +231 mb (Stone, IAEA, INDC(NDS)-0833, 2021).", "The isomer shift is against Ru metal, from the density at the nucleus by a straight line that is fitted to the measured shifts of 11 sites. Four of those are complex ions, which we calculated in salts of our own choice. We haven't compared this nucleus's calculated couplings with measured ones."], "structure": {"cell": {"a": 3.044, "c": 9.584}, "sites": [["Ti", "2g", 0, 0, 0.3407], ["Ti", "2h", 0.5, 0.5, 0.1553], ["Ni", "1a", 0, 0, 0], ["Ru", "1d", 0.5, 0.5, 0.5]], "relaxed_in": "r²SCAN", "starting_structure": "a calculated one from the Alexandria database"}, "values": {"sites": {"Ru": {"isomer_shift_mm_per_s": 0.06, "quadrupole_coupling_mm_per_s": 0.06, "Vzz_1e21_V_per_m2": 0.79, "asymmetry": 0, "Vzz_axis": "along c"}}}, "ground_state": {"method": "r²SCAN", "program": "dft", "energy_above_hull_meV_per_atom": 17, "magnetic_order": "none"}, "notes_on_the_results": {"notes": ["By Löwdin's projections, Ru's d orbitals hold 7.47 electrons, and dxy + dx²−y² − (dxz + dyz)/2 − dz² is +0.02, with z along the axis of Vzz. These counts move charge from anions to cations, so they compare only between sites with like neighbours, and to about 0.03 electron. A positive imbalance makes Vzz more positive, but uneven p orbitals, which aren't counted, often outweigh it."]}, "run_times": {"this_property": ["r²SCAN single point with electric field gradients (6 atoms, 4,332 k-points): 9 s on 16 vCPUs (AMD EPYC).", "r²SCAN single point with electric field gradients (6 atoms, 2,250 k-points): 24 s on 4 vCPUs (AMD EPYC).", "r²SCAN single point (6 atoms, 972 k-points): 18 s on 4 vCPUs (AMD EPYC).", "Together these used 5.2 vCPU-minutes."]}}